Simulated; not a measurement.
{"formula": "CaCoRhSi2", "space_group": "I-4m2", "property": "electric field gradients and quadrupole couplings", "method": {"name": "r²SCAN", "program": "dft", "known_error": "In our tests on 74 crystals, 83 quadrupole couplings of various elements lay typically 10% from the measured ones, and within 25% four times in five, though small ones can be far off."}, "notes": ["The gradients are for atoms at rest. Vzz is the tensor's principal value of largest size. A coupling is the size of eQVzz/h, for the isotope's tabulated quadrupole moment Q (Stone, IAEA, INDC(NDS)-0833, 2021).", "The remaining notes are on the crystal's structure and ground state.", "r²SCAN puts the magnetic metals Cr, Fe and Co too low in energy beside many of their compounds, so one that has been made can seem unstable, most of all where that element is among its competing phases."], "caution": "Some of these results are doubtful; see the notes after them.", "values": {"sites": {"Ca": {"Vzz_1e21_V_per_m2": -1.8, "asymmetry": 0.0, "isotope": "43Ca", "quadrupole_coupling_size_MHz": 1.77, "highest_NQR_line_MHz": 0.38}, "Co": {"Vzz_1e21_V_per_m2": -2.88, "asymmetry": 0.0, "Vzz_axis": "along c", "isotope": "59Co", "quadrupole_coupling_size_MHz": 29.3, "highest_NQR_line_MHz": 6.27}, "Rh": {"Vzz_1e21_V_per_m2": 0.12, "asymmetry": 0.0}, "Si": {"Vzz_1e21_V_per_m2": 1.75, "asymmetry": 0.25}}}, "structure": {"cell": {"a": 3.974, "c": 9.967}, "sites": [["Ca", "2a", 0, 0, 0], ["Co", "2c", 0, 0.5, 0.25], ["Rh", "2d", 0, 0.5, 0.75], ["Si", "4e", 0, 0, 0.3707]], "relaxed_in": "r²SCAN", "starting_structure": "a calculated one from the Open Quantum Materials Database"}, "ground_state": {"method": "r²SCAN", "program": "dft", "energy_above_hull_meV_per_atom": 21, "magnetic_order": "none"}, "notes_on_the_results": {"notes": ["By Löwdin's projections, Co's d orbitals hold 8.00 electrons, and dxy + dx²−y² − (dxz + dyz)/2 − dz² is −0.19, with z along the axis of Vzz. These counts move charge from anions to cations, so they compare only between sites with like neighbours, and to about 0.03 electron. A positive imbalance makes Vzz more positive, but uneven p orbitals, which aren't counted, often outweigh it.", "At Ca, Rh and Si, a coarser mesh of k-points may change the gradient by up to a quarter, or by 0.04 × 10²¹ V/m² where it is small."]}, "run_times": {"this_property": ["r²SCAN single point with electric field gradients, 2 runs (5 atoms): 22 s (2,304 k-points) and 34 s (5,400 k-points) on 4 vCPUs (AMD EPYC).", "r²SCAN single point (5 atoms, 1,125 k-points): 16 s on 4 vCPUs (AMD EPYC).", "Together these used 4.8 vCPU-minutes."]}}